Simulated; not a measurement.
{"formula": "BaSnCl6", "space_group": "Cc", "property": "relaxed structure and formation energy", "method": {"name": "r²SCAN+rVV10", "program": "dft"}, "notes": ["A learned potential took the relaxation's first steps, and DFT finished it. No distortion of lower symmetry was looked for, except any that an order of spins or orbitals brings, so the crystal may be unstable against one.", "The values with spin–orbit coupling rest on a further run, with no atom moved. All the others leave it out.", "The hull is built from a list of measured and predicted phases of these elements, in the same method. Most of those were relaxed by a learned potential and then loosely by DFT, which in a few left the potential's cell as it was.", "A label such as Cl1 counts that element's sites, in the structure's order.", "The formation energy is relative to bcc Ba, grey Sn and Cl₂ molecules.", "The gap of a halide in r²SCAN+rVV10 is typically 25 to 35% too narrow, by our tests."], "values": {"formation_energy_eV_per_atom": -1.879, "energy_above_hull_meV_per_atom": 36, "cohesive_energy_eV_per_atom": 3.57, "band_gap_eV": 3.18, "gap_is_direct": true, "least_direct_gap_eV": 3.18, "density_g_per_cm3": 3.28, "volume_Å3_per_atom": 29.67, "magnetic_order": "none", "formation_energy_with_spin_orbit_eV_per_atom": -1.877, "band_gap_with_spin_orbit_eV": 3.19, "least_direct_gap_with_spin_orbit_eV": 3.19, "dimensions_of_bonding": 3, "is_polar": true, "nearest_neighbours_Å": {"Sn–Cl": 2.41, "Ba–Cl": 3.1}, "neighbours": {"Ba": "10 Cl at 3.10 to 3.89 Å [1 more Cl at 4.21 Å]", "Sn": "6 Cl at 2.41 to 2.47 Å [SnCl₆ octahedron, angles 87 to 93°]", "Cl1 and Cl6": "1 Sn at 2.41 to 2.42 Å and 1 Ba at 3.15 to 3.21 Å", "Cl2, Cl3 and Cl4": "1 Sn at 2.45 to 2.47 Å and 2 Ba (1 at 3.10 to 3.19 and 1 at 3.72 to 3.89 Å)", "Cl5": "1 Sn at 2.47 Å and 2 Ba at 3.27 and 3.37 Å"}, "lowest_mixture_of_other_formulas": [{"formula": "SnCl4", "space_group": "P2_1/c", "share_of_atoms": 0.625, "formation_energy_eV_per_atom": -1.183, "structure_is_from": "the Materials Project"}, {"formula": "BaCl2", "space_group": "Pnma", "share_of_atoms": 0.375, "formation_energy_eV_per_atom": -3.03, "structure_is_from": "the Materials Project"}], "energy_above_that_mixture_meV_per_atom": -3}, "structure": {"cell": {"a": 6.981, "b": 11.89, "c": 11.936, "beta": 106.58}, "sites": [["Ba", "4a", 0, 0.1018, 0], ["Sn", "4a", 0.0462, 0.4364, 0.1026], ["Cl", "4a", 0.046, 0.2688, 0.2169], ["Cl", "4a", 0.0482, 0.3962, 0.4836], ["Cl", "4a", 0.2188, 0.3333, 0.9803], ["Cl", "4a", 0.2255, 0.1213, 0.4688], ["Cl", "4a", 0.3803, 0.4887, 0.2303], ["Cl", "4a", 0.3745, 0.0472, 0.2132]], "relaxed_in": "r²SCAN+rVV10", "before_relaxation": {"source": "a guess, made by putting other elements into another crystal's structure, and relaxing or resizing it with learned potentials", "space_group": "Cc", "cell": {"a": 7.319, "b": 11.792, "c": 12.095, "beta": 105.88}, "sites": [["Ba", "4a", 0, 0.0805, 0], ["Sn", "4a", 0.0431, 0.4256, 0.0909], ["Cl", "4a", 0.0231, 0.2566, 0.2004], ["Cl", "4a", 0.0701, 0.4065, 0.4779], ["Cl", "4a", 0.2137, 0.3165, 0.9756], ["Cl", "4a", 0.2397, 0.1246, 0.4528], ["Cl", "4a", 0.361, 0.4723, 0.2248], ["Cl", "4a", 0.374, 0.0381, 0.1981]]}}, "notes_on_the_results": {"notes": ["Through its 10 Cl, Ba shares faces with 3 Sn, and corners with 8 Ba and 1 Sn. Through its 6 Cl, Sn shares faces with 3 Ba, and a corner with 1 Ba.", "The crystal lies 36 meV per atom above another structure of this formula, one from our own calculations in space group C2/c. That structure has a formation energy of −1.916 eV per atom and 28.4 Å³ per atom, and is listed with 16 atoms in its primitive cell. On its own mesh of k-points, that structure's gap is 3.4 eV in r²SCAN+rVV10.", "No moments survive from a start with parallel spins.", "The band gap is direct, at Γ. The valence bands are as high at the zone-boundary point k = (0.5, 0.5, 0), to within 0.01 eV. Here k is in the reciprocal axes of the conventional cell."], "on_the_method": {"known_error": "On compounds with a large volume per atom in our tests, it missed measured formation enthalpies by 0.06 eV per atom and volumes by 1.7% on average. Its competing phases and elements may have used any of our builds. Put on one zero, their energies agreed within 0.13 meV per atom in nine of ten, but about one magnetic run in fifty ended in another state."}}, "run_times": {"relaxation_and_ground_state": ["The learned potential PET-MAD, first guess at the structure, which DFT may not use (16 atoms): 16 s on 4 vCPUs (AMD EPYC).", "r²SCAN+rVV10 single point, 2 runs (16 atoms): 7 s (24 k-points, spin-polarised) and 18 s (96 k-points) on 16 vCPUs.", "r²SCAN+rVV10 single point (16 atoms, 12 k-points): 26 s on 4 vCPUs (Intel Xeon).", "r²SCAN+rVV10 relaxation (16 atoms, 24 k-points, 6 steps): 12 s on 16 vCPUs (AMD EPYC).", "r²SCAN+rVV10 single point with band energies, 2 runs (16 atoms, 24 k-points): 14 s (bands at 27 k-points) and 31 s (bands at 76 k-points) on 16 vCPUs (Intel Xeon).", "r²SCAN+rVV10+SOC single point with band energies (16 atoms, 12 k-points, bands at 10 k-points): 33 s on 16 vCPUs (Intel Xeon).", "Together these used 33 vCPU-minutes."]}}